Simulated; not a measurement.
{"formula": "BaAg2Ga2", "space_group": "I4/mmm", "property": "plasma frequency and Fermi velocity", "method": {"name": "r²SCAN", "program": "The DFT code and BoltzTraP2 26.3.1", "known_error": "In our tests on 28 metals, its plasma frequencies missed the measured ones by 13% in the median and were mostly too high, most of all in the magnets Fe and FeSn, at 1.7 and 2.6 times the measured."}, "notes": ["BoltzTraP2 interpolated the bands from 1221 irreducible k-points. The sums over the Fermi surface are at 300 K, without spin–orbit coupling. The plasma frequency is Drude's, unscreened. All electrons are taken to have one mean free path λ, which isn't calculated. Correlations that make electrons heavier are left out."], "values": {"plasma_frequency_eV": 4.34, "rms_fermi_velocity_1e5_m_per_s": 6.28, "resistivity_times_mean_free_path_1e-16_ohm_m2": 19.1, "lowest_plasma_frequency_eV": 3.95, "highest_plasma_frequency_eV": 5.02, "resistivity_times_mean_free_path_along_best_axis_1e-16_ohm_m2": 16.3, "resistivity_times_mean_free_path_along_worst_axis_1e-16_ohm_m2": 20.8}, "structure": {"cell": {"a": 4.861, "c": 9.914}, "sites": [["Ba", "2a", 0, 0, 0], ["Ag", "4d", 0, 0.5, 0.25], ["Ga", "4e", 0, 0, 0.3713]], "relaxed_in": "r²SCAN", "starting_structure": "a calculated one from the Open Quantum Materials Database"}, "ground_state": {"method": "r²SCAN", "program": "dft", "energy_above_hull_meV_per_atom": 29, "magnetic_order": "none"}, "notes_on_the_results": {"notes": ["The plasma frequency is 3.95 eV in the ab plane and 5.02 along c, with a root mean square of 4.34. On their own k-mesh, these sums have 0.43 states per eV and atom at the Fermi level.", "The resistivity times λ is 20.8 × 10⁻¹⁶ Ω m² in the ab plane and 16.3 along c, with a harmonic mean of 19.1."]}, "run_times": {"this_property": ["r²SCAN single point with band energies, 5 runs (5 atoms, 400 k-points): from 13 s (bands at 66 k-points) to 25 s (bands at 320 k-points) on 4 vCPUs (AMD EPYC), summing to 99 s.", "r²SCAN single point with band energies, 2 runs (5 atoms, 400 k-points): 8 s (bands at 399 k-points) and 15 s (bands at 1,221 k-points) on 16 vCPUs (AMD EPYC).", "BoltzTraP2, band interpolation and Boltzmann transport, 4 runs (5 atoms, 4 bands): from 9 s (66 irreducible k-points) to 17 s (1,221 irreducible k-points) on 4 vCPUs (AMD EPYC), summing to 48 s.", "Together these used 16 vCPU-minutes."]}}